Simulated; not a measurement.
{"formula": "Rb2PtI6", "space_group": "Fm-3m", "property": "large polarons", "method": {"name": "r²SCAN+rVV10, by Fröhlich's model and Feynman's solution of it, from the band masses, the Born charges and the vibrations at Γ, with the response to a field in r²SCAN", "program": "dft", "known_error": "In our tests on six simple semiconductors and halides, the electrons' coupling lay within 20% of the value that follows from measurements in five (listed by Devreese, arXiv:cond-mat/0004497) and was half of it in CuCl (whose measured phonon we took from memory), and holes, edges of d or f bands and compounds of Pb, Bi or Po weren't tested."}, "notes": ["Spin–orbit coupling is left out. Where an edge is made of the levels of Pt or I, other than s levels, it can change that carrier's mass severalfold, and the other values change with the mass.", "Masses are in electron masses, at the polar phonons' energy from each band edge, and α is the Fröhlich coupling. The model leaves out short-range forces, which can trap a carrier whatever its α."], "caution": "Some of these results are doubtful; see the notes after them.", "values": {"electron_frohlich_coupling": null, "electron_polaron_binding_meV": null, "electron_polaron_mass_m_e": null, "hole_frohlich_coupling": null, "hole_polaron_binding_meV": null, "hole_polaron_mass_m_e": null, "mean_longitudinal_polar_phonon_meV": null}, "structure": {"cell": {"a": 11.178}, "sites": [["Rb", "8c", 0.25, 0.25, 0.25], ["Pt", "4a", 0, 0, 0], ["I", "24e", 0.2403, 0, 0]], "relaxed_in": "r²SCAN+rVV10", "starting_structure": "a measured one from the Crystallography Open Database"}, "ground_state": {"method": "r²SCAN+rVV10", "program": "dft", "energy_above_hull_meV_per_atom": 0, "magnetic_order": "none"}, "notes_on_the_results": {"notes": ["A vibration at Γ is too near zero to tell whether the crystal would distort. It lies at 16i cm⁻¹, and its kinetic energy is 100% I.", "ε∞ is 5.37. What follows is for the undistorted crystal, and leaves out any vibration that stays imaginary with the long wave's own field. By the others, 1/ε∞ − 1/ε₀, as a mean over directions, is 0.0698. The longitudinal polar modes that screen most lie between 8 and 11 meV. Of all this, only ε∞ counts as a value.", "Electrons, at X: the conductivity mass is 0.31, and α uses ⟨√m⟩² = 0.31. Summed over the polar modes, α is 1.57, and with a mean phonon of 8 meV the length √(ħ/2mω) is 38.2 Å. The polaron is bound by 13.6 meV, and its mass is 0.41. None of these numbers for the electrons counts as a value, since the crystal may distort.", "Holes, at Γ: the conductivity mass is 0.97, and α uses ⟨√m⟩² = 1.0, over 3 bands. Summed over the polar modes, α is 2.89, and with a mean phonon of 8 meV the length √(ħ/2mω) is 20.8 Å. The polaron is bound by 25.4 meV, and its mass is 1.9. The bands' mixing, which is left out, would make the polaron heavier. By direction and band, the masses run from about 0.51 to 8.8 or more, so one mass stands for them only roughly. At 0.56 Å⁻¹ from this edge the band is still within 0.04 eV of it, where even the heaviest fitted mass would put it 0.14 eV away. So the band is flatter along that way than the model takes it to be, or has another valley there, and these carriers' values are rough. None of these numbers for the holes counts as a value, since the crystal may distort.", "With so narrow a calculated gap, ε∞ and a light band's mass can be far off, and the polarons' values with them.", "The remaining notes are on the crystal's structure and ground state.", "An estimate puts this formula's other structure higher. It rests on a stored DFT result in the DFT code's r²SCAN, shifted by a fit to the scale of the DFT code's r²SCAN+rVV10. Only the shift depends on a structure that a learned potential relaxed.", "In r²SCAN+rVV10, a gap as narrow as this crystal's is often half the real one, or less."]}, "run_times": {"this_property": ["r²SCAN+rVV10 finite-difference Γ-point phonons with their ground state (9 atoms, 5×5×5 k-mesh): 35 s on 16 vCPUs (AMD EPYC).", "r²SCAN DFPT permittivity and Born charges with their ground state (9 atoms, 5×5×5 k-mesh, 7×7×7 k-mesh for the density and further k-points of its own for the field's response): 81 s on 16 vCPUs (AMD EPYC).", "r²SCAN+rVV10 single point with band energies, 2 runs (9 atoms, 4×4×4 k-mesh): 8 s (bands at 49 k-points) and 9 s (bands at 56 k-points) on 16 vCPUs (AMD EPYC).", "Together these used 35 vCPU-minutes."]}}